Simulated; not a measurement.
{"formula": "ZnO", "space_group": "P6_3mc", "property": "point defect", "of": {"defect": "interstitial Al"}, "method": {"name": "HSE06 supercell at one k-point, with the atoms relaxed from where r²SCAN left them after a search in PBEsol, and corrected for its size, with r²SCAN's changes of energy in a larger supercell of 140 atoms", "program": "VASP 6.6.1, with our DFT code for the band gap and the permittivities, and pydefect 0.10.1 for the correction", "known_error": "This sort of defect wasn't checked systematically, but donors' levels deeper than 0.1 eV were 0.3 eV from measured ones on average, and anion vacancies' 0.5 eV; those tests had no larger supercell and no relaxation in the hybrid. This method failed a later check on impurities of many sorts, though it would have passed without the cases in Ge. It missed 11 of 52 measured levels, and we allowed at most a fifth. With each missed one put at a band edge, it was off by 17% of the gap on average, and a guess of mid-gap by 24%. That leaves out 54 more, which it hadn't settled or hadn't been run for. Of the 33 in hosts other than Ge it missed 2, and was off by 9%, against that guess's 24%."}, "notes": ["Charges from +3 to +1 were calculated, in a supercell of 72 atoms whose images lie 9.7 Å apart. There, at one mean-value k-point, away from Γ, VASP relaxed seven defect structures with PBEsol, and then, with r²SCAN, the best at each charge that the defect held. A relaxation stops, often at its first step in the second functional, once it is predicted to gain under 4 meV more in the first or 8 meV in the second, and that gain is counted. One that runs out of steps may have up to 50 meV left. The size correction (after Kumagai and Oba) uses a static permittivity of 8.8 to 9.7 by axis.", "Only its likeliest places were calculated, so a lower one may have been missed. Only the nearest neighbours are listed, so longer bonds may be left out.", "The remaining notes are on the crystal's structure and ground state.", "The gap of an oxide of Zn, Cd, In or tetravalent Sn in r²SCAN is often half the real one."], "caution": "Some of these results are doubtful; see the notes after them.", "values": {"host_band_gap_eV": 2.53, "stable_charges": null, "transition_levels": [{"charges": "+3/+2", "above_valence_band_eV": null, "below_conduction_band_eV": null}, {"charges": "+2/+1", "above_valence_band_eV": null, "below_conduction_band_eV": null}, {"charges": "+1/0", "above_valence_band_eV": null, "below_conduction_band_eV": null}]}, "structure": {"cell": {"a": 3.235, "c": 5.212}, "sites": [["Zn", "2b", "1/3", "2/3", 0], ["O", "2b", "1/3", "2/3", 0.3795]], "relaxed_in": "r²SCAN", "starting_structure": "a measured one from the Crystallography Open Database"}, "ground_state": {"method": "r²SCAN", "program": "our DFT code", "energy_above_hull_meV_per_atom": 0, "magnetic_order": "none"}, "notes_on_the_results": {"notes": ["VASP then relaxed the perfect cell and two of the defect's structures in HSE06, on the same lattice. The perfect cell's atoms hardly moved. The valence-band top is the perfect cell's highest level, moved by r²SCAN's step from its k-point to the true top, and the gap of 2.5 eV is HSE06's by our DFT code.", "With r²SCAN, VASP also relaxed the states that are stable or nearly so in a larger supercell, of 140 atoms whose images lie 12.4 Å apart, and corrected them likewise. That changed their energies by −0.16 eV at +3. HSE06 wasn't run in that cell, and its energies at those charges are given the same changes.", "As the Fermi level rises through the gap, the defect's charge seems to go from +3 to +2, then +1, then 0. (+3/+2) isn't settled: at a charge of +2, no state was found that holds its electron, but with a calculated band mass of 0.2 free-electron masses that would be bound too tightly for a hydrogen-like model. (+2/+1) isn't settled: at a charge of +2, no state was found that holds its electron, but with a calculated band mass of 0.2 free-electron masses that would be bound too tightly for a hydrogen-like model. (+1/0) isn't settled: at a charge of +1, a further electron may well be held like the one before it, but this method can't show by how much. It isn't known whether the defect can turn negative.", "Counting from the valence-band top, the study from r²SCAN's energies, in the same gap, has (+3/+2) not settled; (+2/+1) not settled; (+1/0) not settled. Not all of that study's levels are settled.", "At a charge of +3, it has 5 O at 1.77 to 1.97 Å, and one Zn atom has moved 1.0 Å away from it.", "In HSE06 some of the charge is in a band at a charge of +2, so that state is left out.", "The defect's own relaxation in HSE06 gained 0.01 eV at +3.", "These further numbers aren't settled. A state at a charge of +2 isn't counted, since some of the charge is in a band. If it is counted, then by HSE06's own states, at +3 and +2, (+3/+2) lies 0.19 eV below the conduction-band bottom. The energy of so spread an electron depends on the cell. At its one k-point, the perfect crystal's lowest empty level lies 0.88 eV above the conduction-band bottom, and the electron gains up to 0.15 eV by exchange with itself.", "HSE06 often makes so wide a gap too narrow, by a few tenths of an eV or, in the widest, by over 2 eV, so levels may lie further from one edge or both than is given, and one just inside the true gap may be missed.", "This defect has settled charges or levels only in r²SCAN, so no other functional confirms them.", "Across a series of dopants between the atoms in this crystal, r²SCAN and HSE06 agree on the trend of the levels that both give as values. Among 7 dopants, 15 pairs of those levels have the same charges and lie at least 5% of the gap apart in some functional, and both put 15 of these pairs in the same order. That leaves out any level that one of them doesn't settle, on which they may agree less. On whether a dopant can turn positive, negative, both or neither anywhere in the gap, they agree for 7 of the 7 whose stable charges both give. DD-RSH-CAM has too few of those levels to be compared."]}, "run_times": {"this_property": ["Our DFT code, r²SCAN single point (4 atoms, 245 k-points): 4 s on 4 vCPUs (Intel Xeon Platinum 8488C).", "Our DFT code, HSE06 single point with band energies (4 atoms, 405 k-points, bands at 1 k-point): 16 s on 16 vCPUs (AMD EPYC).", "Our DFT code, r²SCAN single point with band energies (4 atoms, 486 k-points, bands at 4 k-points): 6 s on 4 vCPUs (Intel Xeon Platinum 8488C).", "Our DFT code, r²SCAN DFPT Γ-point phonons, permittivity and Born charges with their ground state (4 atoms, 600 k-points, further k-points of its own for the field's response): 44 s on 4 vCPUs (Intel Xeon).", "pydefect, finite-size charge corrections, 11 runs: 2 s each on 4 vCPUs, summing to 22 s.", "Its runs, timed or not, include those on the perfect crystal, and the semilocal search for the defect's structures."]}}